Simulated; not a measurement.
{"formula": "Ga2SnO4", "space_group": "Ama2", "property": "refractive index and optical absorption", "method": {"name": "r²SCAN by independent particles, moved to HSE06's gap, without excitons, local fields, phonons or spin–orbit coupling", "program": "dft", "known_error": "In our tests on 54 crystals with direct gaps over 1.2 eV, it missed the refractive index measured below the gap by 3% on average, while Abbe numbers were about a quarter too high, and absorption near the edge was often only half the measured."}, "notes": ["Coordinates of k are in the reciprocal axes of the conventional cell.", "The remaining notes are on the crystal's structure and ground state.", "The gap in r²SCAN is typically 20 to 30% too narrow, by our tests."], "values": {"refractive_index_at_long_wavelengths": 1.95, "electronic_permittivity": 3.79, "refractive_index_at_589_nm": 2.01, "refractive_index_at_589_nm_by_polarisation": {"along a": 2.0, "along b": 1.97, "along c": 2.05}, "birefringence_at_long_wavelengths": 0.072, "birefringence_at_589_nm": 0.084, "abbe_number": 20, "onset_of_direct_absorption_at_1_per_μm_eV": 4.22, "onset_above_band_gap_eV": 0.05, "onset_of_direct_absorption_at_10_per_μm_eV": 4.35, "direct_absorption_at_589_nm_per_μm": 0, "efficiency_of_an_ideal_solar_cell_0.5_μm_thick_by_direct_absorption_percent": 0.0}, "structure": {"cell": {"a": 8.456, "b": 9.568, "c": 5.162}, "sites": [["Ga", "8c", 0.0514, 0.1704, 0], ["Sn", "4b", 0.25, 0.0469, 0.4752], ["O", "4a", 0, 0, 0.1324], ["O", "4b", 0.25, 0.1855, 0.158], ["O", "8c", 0.07, 0.1895, 0.647]], "relaxed_in": "r²SCAN", "starting_structure": "a calculated one, made by putting other elements into a structure from the Materials Project or the Crystallography Open Database and relaxing it with the learned potential PET-OMat"}, "ground_state": {"method": "r²SCAN", "program": "dft", "energy_above_hull_meV_per_atom": 69, "magnetic_order": "none"}, "notes_on_the_results": {"notes": ["Every transition is moved up by 0.70 eV, which makes the least direct gap 4.22 eV, as in HSE06. The band gap in HSE06 is 4.17 eV, and without phonons nothing is absorbed between the two.", "The transition across r²SCAN's least direct gap, at the zone-boundary point k = (0, 0.5, 0.5), is allowed: its Kane energy 2|p|²/m is 1.95 eV, as a mean over polarisations (0.00 along a, 1.8 along b and 4.0 along c).", "Up to 11 eV, the mean ε₂, smoothed, has peaks of 4.4 at 4.8 eV, 4.4 at 6.4 eV, 3.0 at 7.8 eV and 3.3 at 9.5 eV.", "The onsets share the error of HSE06's gap. In our tests on crystals other than halides to which it gave 4 to 6 eV, HSE06 missed 14 measured band gaps by 0.4 eV on average, nearly always too narrow, and 28 edges of absorption by as much, either way."]}, "run_times": {"this_property": ["HSE06 single point (14 atoms, 32 k-points): 13 s on 16 vCPUs (AMD EPYC).", "r²SCAN single point with independent-particle optics, 2 runs (14 atoms, 108 k-points): 22 s (1 k-point for the optics, 26 empty bands) and 3.7 min (45 empty bands) on 4 vCPUs (AMD EPYC).", "Together these used 20 vCPU-minutes."]}}